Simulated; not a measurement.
{"formula": "TmAu2", "space_group": "I4/mmm", "property": "relaxed structure and ground state", "method": {"name": "rVV10", "program": "VASP 6.6.1", "in_general": "The crystal is relaxed with density functional theory in VASP, a plane-wave PAW code, using rVV10, a nonlocal van der Waals functional, with spin. DFT starts from a learned potential's guess (PET-MAD or PET-OMat) where that lies near the starting structure, and from the starting structure too where the guess goes far. A few collinear magnetic orders are tried wherever a moment survives, and the relaxation keeps the starting symmetry unless such an order lowers it. All this is at 0 K, for perfectly ordered crystals, without zero-point energy, spin–orbit coupling or a Hubbard U. VASP gives the energies, forces and stresses, and our own optimiser moves the atoms and the cell, with the stress corrected for the finite cutoff.", "caveats": ["Holding 4f in the core can leave false steps in formation energy against La and Lu, which keep it in the valence. We haven't measured them in rVV10. A frozen 4f shell overstates the lanthanides' contraction. In our r²SCAN tests against measured cells, insulators' volumes were typically 2% too large with Pr or Nd and 1 to 2% too small with Dy to Tm, against 0.5% too large with Y, La or Lu.", "Our PAW files hold the 4f electrons of Tm in the core, as those of a trivalent ion, so its 4f moments and levels are left out unless a method treats that shell by name."]}, "notes": ["Tm is calculated as trivalent, with its 4f electrons held in the core, so their moment and levels are left out.", "Holding 4f in the core can leave false steps in formation energy against La and Lu, which keep it in the valence. We haven't measured them in rVV10. A frozen 4f shell overstates the lanthanides' contraction. In our r²SCAN tests against measured cells, insulators' volumes were typically 2% too large with Pr or Nd and 1 to 2% too small with Dy to Tm, against 0.5% too large with Y, La or Lu."], "values": {"volume_Å3_per_atom": 21.05, "density_g_per_cm3": 14.8, "formation_energy_eV_per_atom": -0.898, "band_gap_eV": 0.0, "magnetic_order_without_4f_moments": "none"}, "structure": {"cell": {"a": 3.729, "c": 9.082}, "sites": [["Tm", "2a", 0, 0, 0], ["Au", "4e", 0, 0, 0.3363]], "relaxed_in": "rVV10", "starting_structure": "a measured one from the Crystallography Open Database", "before_relaxation": {"space_group": "I4/mmm", "cell": {"a": 3.644, "c": 8.896}, "sites": [["Tm", "2a", 0, 0, 0], ["Au", "4e", 0, 0, 0.333]]}}, "measured": ["Measured at an unlisted temperature: a = 3.644 Å and c = 8.896 Å (Atoji, The Journal of Chemical Physics, 1970; COD 1510472). The relaxed volume is 6.9% larger. In the measured cell, the relaxed fractional coordinates put every atom within 0.03 Å of its measured place."], "notes_on_the_results": {"notes": ["Relaxed TmAu₂: space group I4/mmm, 3 atoms in the primitive cell, 21.05 Å³ per atom, 14.80 g/cm³", "Neighbours: Tm has 10 Au (8 at 3.03 and 2 at 3.05 Å). Au has 5 Au (1 at 2.97 and 4 at 3.07 Å) and 5 Tm (4 at 3.03 and 1 at 3.05 Å). The shortest Tm–Tm distance is 3.73 Å.", "Formation energy: −0.898 eV per atom, from hcp Tm (space group P6_3/mmc) and fcc Au (space group Fm-3m).", "Magnetism: no moments. No lower state came from starting with parallel spins. Tm's 4f moment is left out, since its 4f electrons are held in the core.", "Band gap (rVV10): none, so it is a metal. The density of states at the Fermi level, averaged over about 0.1 eV, is 0.36 per eV per atom."]}, "run_times": {"this_calculation": ["VASP, rVV10 single point, 3 runs (3 atoms, light settings): from 19 s (400 k-points) to 31 s (400 k-points, spin-polarised) on 16 vCPUs, summing to 80 s.", "The learned potential PET-OMat, finite-difference Hessian to precondition DFT's relaxation, 2 runs (3 atoms): 7 to 8 s each on 4 vCPUs (AMD EPYC).", "VASP, rVV10 relaxation, 2 runs (3 atoms, 3 steps): 2.2 min (288 k-points) and 3.0 min (1,600 k-points) on 16 vCPUs (AMD EPYC).", "VASP, rVV10 single point with band energies (3 atoms, 864 k-points, bands at 153 k-points): 74 s on 16 vCPUs (AMD EPYC).", "Together these used 2.1 vCPU-hours."]}}